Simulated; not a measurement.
{"series": "The resistance of the Σ3 (77-8)/(-1-14)[1-10] asymmetric tilt boundary in cubic conductors", "what_changes": "the conductor, and with it any crystal structure and the boundary's lowest form, such as which element lies on its plane", "about": "These values are gathered from the members' own records, and the series may have further members that aren't given here. A pair of members is compared in the methods that have both. The methods disagree on it if two put it in opposite orders, each by more than any stated margin, and it's otherwise too close to tell if one is within that margin. Signs are counted likewise. A percentage is null where the mean size is within the margin. Agreement between methods doesn't show that they're right.", "quantities": [{"quantity": "the specific resistance at 300 K, in fΩ m²", "methods_and_checks": [{"for": ["Mo (bcc)"], "about": "Landauer transmission from plane-wave DFT, in r²SCAN, PBEsol and LAK (the meta-GGA of Lebeda, Aschebrock and Kümmel), across one flat, ordered boundary that r²SCAN relaxed from potentials' proposals. The resistance leaves out the perfect crystals' ballistic one. This method missed its lab check. As a share of what measured polycrystals show for each boundary crossed, which is itself uncertain by up to twofold, the median resistance of clean coincidence boundaries was about 90% in Al, 20% in Cu and 20% in Ni. Against less certain measurements it was about 50% in Au and 80% in Mo. Aluminium's coherent twin resisted 9 times as much as in its one measurement, in each of two programs. Earlier studies by this method missed too, as real boundaries in bulk metals resisted more than the calculated ones."}, {"for": ["Ta (bcc)", "W (bcc)"], "about": "Landauer transmission from plane-wave DFT, in r²SCAN, PBEsol, LAK (the meta-GGA of Lebeda, Aschebrock and Kümmel) and PBEsol+SOC (with spin–orbit coupling), across one flat, ordered boundary that r²SCAN relaxed from potentials' proposals. The resistance leaves out the perfect crystals' ballistic one. This method missed its lab check. As a share of what measured polycrystals show for each boundary crossed, which is itself uncertain by up to twofold, the median resistance of clean coincidence boundaries was about 90% in Al, 20% in Cu and 20% in Ni. Against less certain measurements it was about 50% in Au and 80% in Mo. Aluminium's coherent twin resisted 9 times as much as in its one measurement, in each of two programs. Earlier studies by this method missed too, as real boundaries in bulk metals resisted more than the calculated ones."}], "members": [{"member": "Mo (bcc)", "note": "In the transmission's longer slab r²SCAN leaves a force of 0.14 eV/Å on a relaxed atom.", "r²SCAN": 0.714, "PBEsol": 0.697, "LAK": 0.737}, {"member": "Ta (bcc)", "note": "In the transmission's longer slab r²SCAN leaves a force of 0.16 eV/Å on a relaxed atom.", "r²SCAN": 0.452, "PBEsol": 0.436, "LAK": 0.477, "PBEsol+SOC": 0.445}, {"member": "W (bcc)", "note": "In the transmission's longer slab r²SCAN leaves a force of 0.18 eV/Å on a relaxed atom.", "r²SCAN": 1.16, "PBEsol": 1.09, "LAK": 1.38, "PBEsol+SOC": 1.29}], "agreement": {"margin": 0.02, "all methods": {"on_each_member's_sign": {"agree": 3, "disagree": 0}, "on_each_pair's_order": {"agree": 3, "disagree": 0}}, "PBEsol against r²SCAN": {"on_each_member's_sign": {"agree": 3, "disagree": 0}, "on_each_pair's_order": {"agree": 3, "disagree": 0}, "mean_difference": -0.0343, "mean_absolute_difference_as_percent_of_the_mean_size": 4.4, "mean_absolute_difference_in_changes_between_members_as_percent_of_their_mean_size": 7.6}, "LAK against r²SCAN": {"on_each_member's_sign": {"agree": 3, "disagree": 0}, "on_each_pair's_order": {"agree": 3, "disagree": 0}, "mean_difference": 0.0893, "mean_absolute_difference_as_percent_of_the_mean_size": 11.5, "mean_absolute_difference_in_changes_between_members_as_percent_of_their_mean_size": 27.8}, "PBEsol+SOC against r²SCAN": {"on_each_member's_sign": {"agree": 2, "disagree": 0}, "on_each_pair's_order": {"agree": 1, "disagree": 0}, "mean_difference": 0.0615, "mean_absolute_difference_as_percent_of_the_mean_size": 8.5, "mean_absolute_difference_in_changes_between_members_as_percent_of_their_mean_size": 19.4}}}]}